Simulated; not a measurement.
{"formula": "BaMgF4", "space_group": "Cmc2_1", "property": "the electronic and static permittivities, Born charges and optical vibrations at Γ", "method": {"name": "the dielectric response, starting from the crystal as relaxed in revPBE+D3", "program": "our DFT code", "run_in": "revPBE+D3", "as_run": ["Our DFT code calculated the response to a field and the vibrations at Γ by perturbation theory in revPBE+D3, for the relaxed crystal."], "by_quantity": ["birefringence: revPBE+D3, of the electrons alone, at long wavelengths; in size", "refractive index: revPBE+D3, of the electrons alone, at long wavelengths"], "in_general": "Perturbation theory gives the electronic permittivity and, except in most magnets, the Born charges. Where it can't take the ground state's functional, another stands in. Harmonic vibrations give the ions' part. Against measurements, r²SCAN's electronic permittivity was typically 5% off (HSE06's 2%), at worst 31% high or 66% low, and the top frequency 3%. Across 120 crystals, r²SCAN's static permittivity was typically 4% off below 20, and 21% above. Our DFT code gives the electrons' response and force constants. A repeat uses VASP. Our own scripts take slopes where runs give only forces or Berry phases, impose symmetry and sum rules, find the modes, and apply Gonze and Lee's formulas."}, "notes": ["Our DFT code calculated the response to a field and the vibrations at Γ by perturbation theory in revPBE+D3, for the relaxed crystal."], "values": {"electronic_permittivity": 2.26, "static_permittivity": 12.2, "refractive_index": 1.503, "birefringence": 0.035, "lowest_optical_vibration_at_Γ_in_cm⁻¹": 48, "highest_vibration_at_Γ_without_the_longitudinal_shift_in_cm⁻¹": 479, "highest_vibration_at_Γ_with_the_longitudinal_shift_in_cm⁻¹": 531}, "structure": {"cell": {"a": 4.152, "b": 14.844, "c": 5.905}, "sites": [["Ba", "4a", 0, 0.1504, 0], ["Mg", "4a", 0, 0.4159, 0.0411], ["F", "4a", 0, 0.0794, 0.5536], ["F", "4a", 0, 0.3032, 0.2319], ["F", "4a", 0, 0.3379, 0.7706], ["F", "4a", 0, 0.4726, 0.3579]], "relaxed_in": "revPBE+D3", "starting_structure": "a measured one from the Crystallography Open Database"}, "notes_on_the_results": {"notes": ["Electronic permittivity ε∞, with the ions held: 2.30 along a, 2.20 along b and 2.27 along c, with a mean of 2.26. Well below the gap and above the vibrations, the mean gives a refractive index of 1.503, and the birefringence is 0.035.", "Born charges in e, as means over directions: Ba +2.63 (principal values +2.30, +2.72 and +2.87), Mg +2.03, F1 −1.13 (principal values −1.32, −1.18 and −0.89), F2 −1.21 (principal values −1.43, −1.20 and −1.00), F3 −1.20 (principal values −1.32, −1.31 and −0.97), F4 −1.12. For a shift and a field along c they are +2.64, +2.10, −1.14, −1.19, −1.31 and −1.09.", "Static permittivity, with the ions free and the cell held: 8.79 along a, 18.9 along b and 9.00 along c, with a mean of 12.2. Of the 9.98 that the ions add to the mean, 4.21 comes from the vibration at 48 cm⁻¹ (kinetic energy 55% Ba and 41% F), 0.94 from that at 147 cm⁻¹ (64% F and 27% Ba) and 0.87 from that at 124 cm⁻¹ (51% F, 33% Ba and 16% Mg). The polar vibrations' mean frequency, weighted by what each adds and taken over inverse squares, is 68 cm⁻¹.", "Optical vibrations at Γ, without the longitudinal shift, run from 48 to 479 cm⁻¹, and number 33. The lowest one's kinetic energy is 55% Ba and 41% F, and the highest one's 70% F and 30% Mg. With the field that a long polar wave brings, the highest frequency in any direction is 531 cm⁻¹, and that vibration's kinetic energy is 50% F and 49% Mg."]}, "run_times": {"this_calculation": ["Our DFT code, revPBE+D3 DFPT Γ-point phonons, permittivity and Born charges with their ground state (12 atoms, 48 k-points): 77 s on 16 vCPUs (Intel Xeon)."]}}